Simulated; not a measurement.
{"film": "amorphous In–Zn oxide (In:Zn = 2:1)", "defect": "one added H", "method": "Plane-wave PAW DFT in VASP 6.6.1, with the potentials In_d, Ga_d_GW, Zn, O and H, at 450 eV, in a periodic amorphous cell of about 72 metal atoms, made self-consistent at the one k-point (¼, ¼, ¼). Each run begins with a rough one in PBEsol, which in a charged cell gives a BRMIX warning, as it starts from neutral atoms. Every run is a single point at a structure that r²SCAN relaxed in our DFT code, in a cell that a learned potential had quenched. A defect's structure is a minimum from a search about one site. It needn't be the lowest there, nor its charge the stable one. The cell has one defect for about 100 O, and a uniform background cancels any charge. Its O are matched to the perfect film's by the least movement, which also names any vacant site, and a distance from the defect is from the nearest of that site and its H. r²SCAN and LAK are meta-GGAs, and HSE06 is a screened hybrid. A shift is a core electron's binding energy, as XPS sees it, less its element's mean in the perfect cell. An initial-state shift has no hole, and is that of the depth of r²SCAN's 1s level, for the metals too. A shift with the hole comes from the cost in total energy of taking an electron from one atom's O 1s, In 3d, Ga 2p or Zn 2p shell and out of the cell, while the valence electrons relax, without spin, and the atoms and the other core electrons are held. That cost less the 1s level's depth is set against its mean over eight O, or two atoms of that metal, drawn at random from the perfect cell, and the difference is added to the initial-state shift. A defect's cell is aligned with the perfect one on the levels of the half of the atoms that lie furthest from the defect. The atoms described are any hydroxyl's O, the nearest metal to any H on metal and, where electrons are trapped, the nearby metal or pair of metals whose spheres gain most s electrons in r²SCAN. Beside an H, those must also match the metals that hold the electrons in our DFT code. If that leaves no O or no metal, the most changed one is added, which is that within 4 Å whose 1s level the defect moves most, up or down. In, Ga and Zn count as bonded to O within 2.65, 2.35 and 2.5 Å, and to H within 2.45, 2.2 and 2.25, and H to O within 1.3.", "film's_making": "The film is modelled by 8 cubic, periodic and stoichiometric cells of 168 atoms, with no surface and no hydrogen of their own. A learned potential cooled each from a melt, at 30 K/ps from 1,900 to 700 K, at no pressure. Most compositions were cooled more slowly, but those like this one then tend to crystallise. r²SCAN relaxed the cells to zero pressure, though a cube keeps a shear stress of about 1 GPa, and aged them: it put a vacancy (neutral, and +2) or a proton at each O, or a hydride beside each metal atom, relaxed, undid that and relaxed again, and kept any form that was over 0.04 eV lower with no O–O or metal–metal bond. A wider search can still find lower ones. A sputtered or ALD film isn't made so, and its structure may differ.", "known_errors": "An initial-state shift can have the wrong sign beside a defect: in our first 450 or so defects, r²SCAN's hole added 0.4 to 1.0 eV at a hydroxyl, and took 0.3 to 1.0 eV from a metal with trapped electrons, 0.2 ± 0.1 from a hydride's metal and 0.1 ± 0.2 from an O beside a vacancy. Beside a charged defect that was alone, with no free carriers, the shifts would be roughly 0.2 eV higher for each positive charge and lower for each negative one, which can be 100% of them, and that isn't added. The few drawn atoms leave the zero of the shifts with a hole unsure by about 0.04 eV, or 8% of a shift of 0.5 eV. In five defects' cells, a cutoff of 600 eV or four k-points moved r²SCAN's shifts by at most 0.01 eV, or 2% of their mean size. Between gases, such shifts were within about 5% of those of PySCF with all electrons, though each metal had only two or three gases. No larger cell was tried, and no second code has repeated a film.", "lab_check": "Against hydroxyls' measured O 1s shifts in eight crystalline hydroxides and oxyhydroxides, r²SCAN's were 14% (0.16 eV) off on average, mostly too small, which passes our bar of 25%. LAK's and HSE06's were 12% off. In amorphous InGaZnO₄, ZnGa₂O₄ and ZnAl₂O₄, seven separations of O 1s from a metal's line, less the same in that metal's own oxide, were 92% (0.23 eV) off in r²SCAN, which misses that bar, though the sources themselves scatter by 0.1 to 0.3 eV. The shifts of metal–metal bonds in GaSe and InSe had the right sign and were 33% too small, but are too few for a test. No shift at a vacancy or a hydride was checked.", "series": "XPS shifts: added H atoms in amorphous In–Zn oxide (In:Zn = 2:1)", "cell": {"name": "cell 1, site 127", "atoms_with_no_defect": "In48 Zn24 O96", "side_Å": 13.05, "film's_density_g/cm³": 6.48}, "charge": "+1", "hydrogen_is": "a hydroxyl", "atoms_within_4_Å_of_the_defect_or_described_below,_by_their_numbers_in_this_cell,_xyz_in_Å": "H 168: 0.00 0.00 0.00; O 143: 0.25 -0.56 0.76; O 166: -0.68 1.75 -0.88; O 84: 2.10 0.52 -1.05; In 44: -1.42 -0.16 2.15; In 47: 2.39 -0.32 0.97; Zn 68: -0.33 -2.60 0.43; O 83: 0.01 -2.22 -1.61; Zn 49: 1.30 -0.88 -2.27; O 120: -2.81 0.36 0.56; Zn 55: -2.02 2.16 0.40; In 45: 1.17 2.63 -0.98; O 158: -1.02 1.92 2.20; O 127: -1.49 -2.28 2.08; O 157: 0.37 0.36 -3.42; O 88: 2.32 1.90 1.89; Zn 62: -3.37 -0.44 -1.02; In 0: -1.17 1.78 -2.89; Zn 69: 0.68 2.91 2.32; O 128: 2.21 -0.78 3.08; Zn 71: -1.77 -2.78 -2.08; O 130: -2.79 0.54 -2.74", "about_this_form": ["The film doesn't go back once this defect is undone, so its changes include a lasting rearrangement."], "atoms": [{"line": "O 1s of atom 143", "is": "a hydroxyl's O", "neighbours_(and_how_many_O_each_metal_has)": "Zn at 2.14 Å (5 O), In at 2.17 Å (6 O), In at 2.22 Å (6 O); H at 0.980 Å", "from_the_defect_Å": 0.98, "in_the_perfect_film": "Zn at 2.05 Å (5 O), In at 2.09 Å (6 O), Zn at 2.10 Å (5 O), In at 2.13 Å (6 O)", "moved_from_there_Å": 0.16, "initial-state_shift_in_r²SCAN_eV": 1.1, "of_which_the_change_from_the_perfect_film_eV": 1.25, "shift_with_the_hole_eV": {"r²SCAN": 1.87, "LAK": 2.0, "HSE06": 1.89}}, {"line": "Zn 2p of atom 68", "is": "the most changed metal within 4 Å", "neighbours": "O at 1.98, 2.04, 2.06, 2.10 and 2.14 Å; nearest metal Zn at 2.85 Å", "from_the_defect_Å": 2.65, "in_the_perfect_film": "O at 1.92, 2.05, 2.08, 2.10 and 2.11 Å; nearest metal Zn at 2.97 Å", "moved_from_there_Å": 0.12, "initial-state_shift_in_r²SCAN_eV": -0.15, "of_which_the_change_from_the_perfect_film_eV": 0.46, "shift_with_the_hole_eV": {"r²SCAN": -0.06, "LAK": -0.04, "HSE06": -0.05}}], "other_atoms_within_4_Å": {"columns": "the atom (and its neighbours), its distance from the defect in Å, its initial-state shift in r²SCAN, and the change in that from the perfect film, in eV", "rows": ["O 166 (In2Zn, was In2Zn2) 2.07 -0.14 -0.27", "O 84 (In3Zn) 2.41 0.39 0.29", "In 44 (6 O) 2.59 -0.41 -0.09", "In 47 (6 O) 2.60 0.36 0.27", "O 83 (Zn4) 2.74 -0.06 -0.13", "Zn 49 (4 O, was 5 O) 2.76 -0.13 0.06", "O 120 (InZn2, was InZn3) 2.89 -0.44 -0.51", "Zn 55 (4 O) 2.98 -0.06 -0.27", "In 45 (5 O) 3.04 0.34 0.16", "O 158 (In2Zn2) 3.09 -0.14 -0.11", "O 127 (In3Zn) 3.42 0.05 0.22", "O 157 (In2Zn2) 3.46 -0.09 0.08", "O 88 (In2Zn2) 3.54 0.25 -0.01", "Zn 62 (4 O) 3.55 0.18 -0.16", "In 0 (5 O, was 6 O) 3.59 0.00 -0.09", "Zn 69 (4 O) 3.78 -0.12 -0.03", "O 128 (In3Zn) 3.87 0.04 -0.02", "Zn 71 (4 O) 3.90 0.14 0.07", "O 130 (In3Zn) 3.95 0.17 -0.05"]}, "initial-state_shifts_in_r²SCAN_of_the_cell's_95_O_other_than_a_hydroxyl's": {"mean_change_from_the_perfect_film_of_the_10_within_4_Å_eV": -0.05, "greatest_eV": {"here": 0.79, "at_the_same_sites_in_the_perfect_film": 0.78}, "number_over_+0.8_eV": {"here": 0, "at_the_same_sites_in_the_perfect_film": 0}}, "rough_addition_to_the_shifts_beside_the_defect_if_it_were_alone,_with_no_background_or_free_carriers,_as_a_point_charge_in_the_film's_calculated_static_permittivity_eV": 0.18, "mean_seconds_for_one_hole_on_16_vCPUs,_with_the_last_two_starting_from_r²SCAN's_orbitals": {"the start in PBEsol": 250, "r²SCAN": 496, "LAK": 570, "HSE06": 2189}, "run_times": ["r²SCAN ground state, with core levels and field gradients, in VASP, 2 runs (168 to 169 atoms): 677 to 690 s each on 16 vCPUs (AMD EPYC).", "single points with a core hole in r²SCAN, then LAK, then HSE06, in VASP, 2 runs (169 atoms): 3,298 to 3,715 s each on 16 vCPUs (AMD EPYC, Intel Xeon).", "LAK ground state, with core levels and field gradients, in VASP (169 atoms): 740 s on 16 vCPUs (Intel Xeon).", "HSE06 ground state, with core levels and field gradients, in VASP (169 atoms): 3,476 s on 16 vCPUs (AMD EPYC)."]}